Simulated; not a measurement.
{"formula": "Ca2ZnN2", "space_group": "I4/mmm", "property": "point defect", "of": {"defect": "Li on Zn's site"}, "method": {"name": "DD-RSH-CAM supercell at one k-point, with the atoms held where r²SCAN left them after a search in PBEsol, and corrected for its size", "program": "VASP 6.6.1, with our DFT code for the band gap and the permittivities, and pydefect 0.10.1 for the correction", "known_error": "Four deep acceptors' levels were 0.4 to 1.2 eV deeper than measured."}, "notes": ["Charges from +1 to −1 were calculated, in a supercell of 60 atoms whose images lie 10.1 Å apart. There, at one mean-value k-point, away from Γ, VASP relaxed six defect structures with PBEsol, and then, with r²SCAN, the best at each charge that the defect held. A relaxation stops, often at its first step in the second functional, once it is predicted to gain under 4 meV more in the first or 8 meV in the second, and that gain is counted. One that runs out of steps may have up to 50 meV left. The size correction (after Kumagai and Oba) uses a static permittivity of 14.0 to 14.1 by axis.", "Only the nearest neighbours are listed, so longer bonds may be left out."], "caution": "Some of these results are doubtful; see the notes after them.", "structure": {"cell": {"a": 3.571, "c": 12.503}, "sites": [["Ca", "4e", 0, 0, 0.3369], ["Zn", "2a", 0, 0, 0], ["N", "4e", 0, 0, 0.1456]], "relaxed_in": "r²SCAN", "starting_structure": "a measured one from the Crystallography Open Database"}, "values": {"host_band_gap_eV": 2.1, "stable_charges": [0, -1], "transition_levels": [{"charges": "0/-1", "above_valence_band_eV": 0.55, "below_conduction_band_eV": 1.55}]}, "ground_state": {"method": "r²SCAN", "program": "our DFT code", "energy_above_hull_meV_per_atom": 0, "magnetic_order": "none"}, "notes_on_the_results": {"notes": ["VASP then ran DD-RSH-CAM on two of the defect's structures and on the perfect cell, with the atoms held. Those are the states that were stable in r²SCAN or might become so, and the hybrid hasn't tested any other charge. The valence-band top is the perfect cell's highest level, moved by r²SCAN's step from its k-point to the true top, and the gap of 2.1 eV is DD-RSH-CAM's by our DFT code. DD-RSH-CAM's share of exact exchange falls from 100% at short range to 17% at long range, which is the inverse of the crystal's electronic permittivity, and is half way between at 0.4 Å.", "As the Fermi level rises through the gap, the defect's charge goes from 0 to −1. (0/−1) lies 0.55 eV above the valence-band top and 1.55 eV below the conduction-band bottom. No positive state was found to be stable in the gap.", "Counting from the valence-band top, the study from r²SCAN's energies, in HSE06's gap of 1.6 eV, has (0/−1) shallow, about 0.074 eV from the valence-band top by a hydrogen-like model.", "At a charge of −1, it has 2 N at 1.90 Å, where Zn had 2 N at 1.82 Å. At a charge of 0, with one unpaired electron and 51% of the atoms' spin on one N, it has 2 N at 1.90 Å, where Zn had 2 N at 1.82 Å.", "At a charge of 0, DD-RSH-CAM leaves a force of 0.9 eV/Å, net of any in the perfect cell, on an atom, so that state might gain up to some tenths of an eV by relaxing.", "The remaining notes are on the crystal's structure and ground state.", "At its size, the gap in r²SCAN is typically 20 to 40% too narrow, by our tests, and can be under half the real one."]}, "run_times": {"this_property": ["Our DFT code, r²SCAN DFPT permittivity and Born charges with their ground state (5 atoms, 288 k-points, further k-points of its own for the field's response): 21 s on 4 vCPUs (AMD EPYC).", "Our DFT code, RPA@r²SCAN dielectric matrix at one q-point with its ground state (5 atoms, 9 k-points, 716 empty bands, 150 eV screening cutoff): 7 s on 4 vCPUs (AMD EPYC).", "Our DFT code, DD-RSH-CAM single point (5 atoms, 243 k-points): 21 s on 16 vCPUs (AMD EPYC).", "Our DFT code, DD-RSH-CAM's screened stand-in single point with band energies (5 atoms, 243 k-points, bands at 4 k-points): 47 s on 16 vCPUs (AMD EPYC).", "Our DFT code, r²SCAN single point (5 atoms, 147 k-points): 5 s on 4 vCPUs (AMD EPYC).", "Our DFT code, HSE06 single point with band energies (5 atoms, 243 k-points, bands at 4 k-points): 34 s on 16 vCPUs (AMD EPYC).", "Our DFT code, r²SCAN single point with band energies (5 atoms, 243 k-points, bands at 4 k-points): 5 s on 4 vCPUs (AMD EPYC).", "Our DFT code, r²SCAN DFPT Γ-point phonons, permittivity and Born charges with their ground state (5 atoms, 288 k-points, further k-points of its own for the field's response): 30 s on 4 vCPUs (Intel Xeon 6975P-C).", "pydefect, finite-size charge corrections, 7 runs: 2 to 3 s each on 4 vCPUs, summing to 18 s.", "Its runs, timed or not, include those on the perfect crystal, and the semilocal search for the defect's structures."]}}